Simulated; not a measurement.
{"formula": "La12Co5Ir", "space_group": "C2/m", "property": "plasma frequency and Fermi velocity", "method": {"name": "r²SCAN+rVV10", "program": "The DFT code and BoltzTraP2 26.3.1", "known_error": "In our tests on 28 metals, its plasma frequencies missed the measured ones by 13% in the median and were mostly too high, most of all in the magnets Fe and FeSn, at 1.7 and 2.6 times the measured."}, "notes": ["BoltzTraP2 interpolated the bands from 2263 irreducible k-points. The sums over the Fermi surface are at 300 K, without spin–orbit coupling. The plasma frequency is Drude's, unscreened. All electrons are taken to have one mean free path λ, which isn't calculated. Correlations that make electrons heavier are left out.", "The remaining notes are on the crystal's structure and ground state.", "r²SCAN puts the magnetic metals Cr, Fe and Co too low in energy beside many of their compounds, so one that has been made can seem unstable, most of all where that element is among its competing phases."], "values": {"plasma_frequency_eV": 2.69, "rms_fermi_velocity_1e5_m_per_s": 2.9, "resistivity_times_mean_free_path_1e-16_ohm_m2": 21.6, "lowest_plasma_frequency_eV": 2.15, "highest_plasma_frequency_eV": 2.93, "resistivity_times_mean_free_path_along_best_axis_1e-16_ohm_m2": 18.3, "resistivity_times_mean_free_path_along_worst_axis_1e-16_ohm_m2": 31.2}, "structure": {"cell": {"a": 7.098, "b": 12.309, "c": 12.701, "beta": 100.13}, "sites": [["La", "4i", 0.1198, 0, 0.3822], ["La", "4i", 0.3011, 0, 0.8863], ["La", "8j", 0.1351, 0.3283, 0.3825], ["La", "8j", 0.2014, 0.1657, 0.1123], ["Co", "2a", 0, 0, 0], ["Co", "4g", 0, 0.334, 0], ["Co", "4h", 0, 0.1667, 0.5], ["Ir", "2d", 0, 0.5, 0.5]], "relaxed_in": "r²SCAN+rVV10", "starting_structure": "a calculated one from the Alexandria database"}, "ground_state": {"method": "r²SCAN+rVV10", "program": "dft", "energy_above_hull_meV_per_atom": 117, "magnetic_order": "none"}, "notes_on_the_results": {"notes": ["The plasma frequency is 2.93 eV along a, 2.90 along b and 2.15 normal to the ab plane, with a root mean square of 2.69. On their own k-mesh, these sums have 0.99 states per eV and atom at the Fermi level.", "The resistivity times λ is 18.3 × 10⁻¹⁶ Ω m² along a, 19.1 along b and 31.2 normal to the ab plane, with a harmonic mean of 21.6."]}, "run_times": {"this_property": ["r²SCAN+rVV10 single point with band energies, 12 runs (18 atoms, 105 k-points): from 20 s (bands at 47 k-points) to 4.9 min (bands at 755 k-points) on 16 vCPUs, summing to 23 min.", "BoltzTraP2, band interpolation and Boltzmann transport, 5 runs (18 atoms, 16 bands): from 3 s (322 irreducible k-points) to 32 s (2,263 irreducible k-points) on 4 vCPUs, summing to 51 s.", "Together these used 6.2 vCPU-hours."]}}